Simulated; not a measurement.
{"formula": "KNa2AlH6", "space_group": "R3", "property": "orbital make-up of the electronic states", "method": {"name": "r²SCAN, with Löwdin's projections of the states", "program": "our DFT code", "known_error": "In our tests on 61 crystals, our DFT code and VASP agreed within 0.05 eV on a centre and 1 point on a share nine times in ten, but another choice of orbitals often changes a share by 10 to 60% of itself, and typically moves a centre by 0.1 eV, or by 0.3 for an early metal's d and 0.7 for a metal's p."}, "notes": ["Our DFT code projects the states on free atoms' orbitals, made orthogonal by Löwdin's method, and our own script averages over energy, so counts and shares are approximate.", "A shell's centre is the mean energy of the middle 80% of its filled states, over all its element's atoms, and its marks are the means around their 10% and 90% points. Its count includes its share of the bonds, so a formally empty shell has one too.", "Energies are from the valence-band top, and states are counted down to −12 eV, or −17 for K 3p and Al 3p. A shell may have gaps between its marks, so its centre is a mean and needn't be a level. Weight in a distant band can pull a mark far out, and the centre too.", "The shares of the highest filled and the lowest empty state are means over any states that are degenerate with them. Those within 0.3 eV can differ, since a flatter band nearby can outweigh that state.", "The remaining notes are on the crystal's structure and ground state.", "The gap in r²SCAN is typically 20 to 30% too narrow, by our tests."], "caution": "Some of these results are doubtful; see the notes after them.", "structure": {"cell": {"a": 5.567, "c": 15.052}, "sites": [["K", "3a", 0, 0, 0], ["Na", "3a", 0, 0, 0.2285], ["Na", "3a", 0, 0, 0.7512], ["Al", "3a", 0, 0, 0.5518], ["H", "9b", 0.0212, 0.2798, 0.4884], ["H", "9b", 0.121, 0.7254, 0.2914]], "relaxed_in": "r²SCAN", "starting_structure": "a calculated one from the Alexandria database"}, "values": {"filled_shells": {"K 3p": {"electrons_per_atom": 6.0, "centre_eV": -13.25, "lower_mark_eV": -13.3, "upper_mark_eV": -13.2}, "Al 3p": {"electrons_per_atom": 2.1, "centre_eV": -2.46, "lower_mark_eV": -3.0, "upper_mark_eV": -2.1}, "H 1s": {"electrons_per_atom": 1.4, "centre_eV": -1.68, "lower_mark_eV": -4.9, "upper_mark_eV": -0.2}}, "shares_within_0.3_eV_of_the_valence_band_top_percent": {"H 1s": 94, "Al 3p": 1, "the rest": 6}, "shares_within_0.3_eV_of_the_conduction_band_bottom_percent": {"H 1s": 2, "the rest": 98}, "shares_of_the_highest_filled_state_percent": {"H 1s": 97, "the rest": 3}, "shares_of_the_lowest_empty_state_percent": {"the rest": 100}}, "ground_state": {"method": "r²SCAN", "program": "our DFT code", "energy_above_hull_meV_per_atom": 61, "magnetic_order": "none"}, "notes_on_the_results": {"notes": ["The highest energy at which K 3p holds most of the states is −13.21 eV, and the next band begins 6.90 eV above that.", "The rest of the states lies in shells that aren't named, such as most elements' outer s, or in no orbital, as between the atoms. At the conduction-band bottom it is so large that the named shells are a poor description. Most metals' empty p shells aren't projected on, so their neighbours' counts and shares take in part of that weight.", "The remaining notes are on the crystal's structure and ground state.", "Another structure of this formula, one from the Materials Project in space group P2_1, lies 44 meV per atom below the crystal."]}, "run_times": {"this_property": ["Our DFT code, r²SCAN single point with density of states (10 atoms, 6×6×6 k-mesh, 12×12×12 k-mesh for the density of states): 15 s on 16 vCPUs (Intel Xeon)."]}}